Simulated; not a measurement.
{"formula": "RbK3Na2As2", "space_group": "P3m1", "property": "effective masses", "method": {"name": "r²SCAN+rVV10 without spin–orbit coupling or phonons, as the bare bands' conductivity masses, averaged over each edge's carriers at 300 K", "program": "The DFT code and BoltzTraP2 26.3.1", "known_error": "In our tests against HSE06 with spin–orbit coupling, r²SCAN's mean masses were 8% off for the electrons of 12 semiconductors and 13% off for the holes of nine, which were mostly too light."}, "notes": ["A carrier's mass is the harmonic mean over directions.", "The distance to the next band is the least at one k-point, among the states within 0.1 eV of the edge.", "Spin–orbit coupling splits a degenerate valence top, and can make the holes' density-of-states mass lighter."], "caution": "The crystal's structure or ground state is in some doubt; see the notes after the results.", "structure": {"cell": {"a": 5.318, "c": 10.624}, "sites": [["Rb", "1a", 0, 0, 0], ["K", "1a", 0, 0, 0.3307], ["K", "1b", "1/3", "2/3", 0.498], ["K", "1b", "1/3", "2/3", 0.8243], ["Na", "1c", "2/3", "1/3", 0.1746], ["Na", "1c", "2/3", "1/3", 0.6577], ["As", "1a", 0, 0, 0.66], ["As", "1b", "1/3", "2/3", 0.1708]], "relaxed_in": "r²SCAN+rVV10", "starting_structure": "a calculated one from the Open Quantum Materials Database"}, "values": {"electron_mass_mₑ": 0.16, "electron_masses_by_direction_mₑ": {"in the ab plane": 0.15, "along c": 0.18}, "electron_density_of_states_mass_mₑ": 0.15, "effective_density_of_conduction_states_at_300_K_per_cm3": 1.5e+18, "conduction_bottom_at": "Γ", "distance_to_the_next_conduction_band_eV": 2.08, "hole_mass_mₑ": 2.8, "hole_masses_by_direction_mₑ": {"in the ab plane": 2.4, "along c": 4.3}, "hole_density_of_states_mass_mₑ": 4.3, "effective_density_of_valence_states_at_300_K_per_cm3": 2.2e+20, "valence_top_at": "Γ", "distance_to_the_next_valence_band_eV": 0.0}, "ground_state": {"method": "r²SCAN+rVV10", "program": "dft", "energy_above_hull_meV_per_atom": 3, "magnetic_order": "none"}, "notes_on_the_results": {"notes": ["Two bands meet at the valence top, to within 5 meV.", "The remaining notes are on the crystal's structure and ground state.", "At its size, the gap in r²SCAN+rVV10 is typically 20 to 40% too narrow, by our tests, and can be under half the real one."]}, "run_times": {"this_property": ["r²SCAN+rVV10 single point with band energies (8 atoms, 108 k-points, bands at 31 k-points): 15 s on 4 vCPUs (Intel Xeon).", "r²SCAN+rVV10 single point with band energies, 5 runs (8 atoms, 108 k-points): from 7 s (bands at 60 k-points) to 17 s (bands at 320 k-points) on 16 vCPUs, summing to 58 s.", "BoltzTraP2, band interpolation and Boltzmann transport (8 atoms, 6 bands, 422 irreducible k-points): 14 s on 4 vCPUs (Intel Xeon).", "Together these used 17 vCPU-minutes."]}}